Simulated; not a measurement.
{"formula": "C9H16N3O2P", "space_group": "P2_1", "property": "relaxed structure and formation energy", "method": {"name": "r²SCAN+rVV10", "program": "dft", "known_error": "On molecular and organic crystals with hydrogen in our tests, none with a Hubbard U, it put 14 formation energies 0.1 eV per atom below their measured enthalpies, and made volumes 5% too small, on average. Its competing phases and elements may have used any of our builds. Put on one zero, their energies agreed within 0.13 meV per atom in nine of ten, but about one magnetic run in fifty ended in another state."}, "notes": ["The hull is built from a list of measured and predicted phases of these elements, in the same method. Most of those were relaxed by a learned potential and then loosely by DFT, which in a few left the potential's cell as it was.", "The formation energy leaves out zero-point energy, which matters with so much hydrogen.", "The cohesive energy is relative to free atoms, and not to free molecules.", "An organic compound can lie far above the hull and still keep, since its bonds change only over high barriers.", "The groups are judged by their atoms' distances, and leave out bonds to metals.", "A label such as C1 counts that element's sites, in the structure's order.", "The formation energy is relative to graphite, H₂ molecules, black P (measured enthalpies usually start from red P or else from white P, which lies higher), O₂ molecules and N₂ molecules.", "Our list of phases has no other structure of this formula, so none was compared.", "In a crystal of molecules, the gap in r²SCAN+rVV10 was typically 35 to 45% narrower than by G₀W₀ in our tests."], "values": {"formation_energy_eV_per_atom": -0.221, "energy_above_hull_meV_per_atom": 236, "cohesive_energy_eV_per_atom": 4.43, "band_gap_eV": 4.16, "gap_is_direct": false, "least_direct_gap_eV": 4.27, "density_g_per_cm3": 1.49, "volume_Å3_per_atom": 8.23, "magnetic_order": "none", "covalent_groups_of_non_metals_per_formula_unit": {"C9H16N3O2P": 1}, "dimensions_of_bonding": 0, "is_polar": true, "nearest_neighbours_Å": {"C–H": 1.09, "C–O": 1.24, "C–N": 1.36, "C–P": 1.86}, "neighbours": {"C1, C4 and C6": "2 H at 1.09 to 1.10 Å (107 to 109° apart), 1 N at 1.45 to 1.46 Å and 1 P at 1.86 Å (N–C–P 112 to 116°)", "C2 and C7": "1 O at 1.24 Å, 1 N at 1.36 Å and 1 C at 1.51 Å", "C3 and C5": "3 H at 1.09 Å and 1 C at 1.51 Å", "C8 and C9": "2 H at 1.09 to 1.10 Å (109 to 111° apart) and 2 N at 1.45 to 1.47 Å (N–C–N 114 to 115°)", "H1, H2, H3, H4, H5, H6, H7, H8, H9, H10, H11, H12, H13, H14, H15 and H16": "1 C at 1.09 to 1.10 Å", "P": "3 C at 1.86 Å", "O1 and O2": "1 C at 1.24 Å", "N1 and N2": "3 C at 1.36 to 1.47 Å", "N3": "3 C (2 at 1.45 and 1 at 1.46 Å)"}, "lowest_mixture_of_other_formulas": [{"formula": "NH4PO2N2H4", "space_group": "P2_1/c", "share_of_atoms": 0.452, "formation_energy_eV_per_atom": -0.828, "structure_is_from": "the Materials Project"}, {"formula": "CH4", "space_group": "I-43m", "share_of_atoms": 0.323, "formation_energy_eV_per_atom": -0.258, "structure_is_from": "the Materials Project"}, {"formula": "C", "share_of_atoms": 0.226}], "energy_above_that_mixture_meV_per_atom": 236}, "structure": {"cell": {"a": 6.036, "b": 10.377, "c": 8.268, "beta": 99.9}, "sites": [["C", "2a", -0.0076, 0, 0.0954], ["C", "2a", 0.1368, 0.2013, 0.2213], ["C", "2a", 0.1363, 0.0338, 0.6275], ["C", "2a", 0.1581, 0.8411, 0.3809], ["C", "2a", 0.3256, 0.298, 0.2548], ["C", "2a", 0.3308, 0.8223, 0.0956], ["C", "2a", 0.3393, 0.0253, 0.5447], ["C", "2a", 0.3924, 0.0534, 0.1014], ["C", "2a", 0.468, 0.4219, 0.6583], ["H", "2a", -0.0153, 0.0564, 0.5393], ["H", "2a", 0.0203, 0.8608, 0.4461], ["H", "2a", 0.0538, 0.5002, 0.0392], ["H", "2a", 0.1528, 0.5334, 0.8551], ["H", "2a", 0.1078, 0.9426, 0.6872], ["H", "2a", 0.1644, 0.111, 0.7177], ["H", "2a", 0.22, 0.7443, 0.4171], ["H", "2a", 0.2674, 0.3806, 0.3168], ["H", "2a", 0.3083, 0.8243, 0.9617], ["H", "2a", 0.3725, 0.3307, 0.1395], ["H", "2a", 0.3523, 0.4995, 0.6132], ["H", "2a", 0.3744, 0.0491, 0.9672], ["H", "2a", 0.4118, 0.7315, 0.1393], ["H", "2a", 0.3896, 0.3278, 0.6279], ["H", "2a", 0.475, 0.2582, 0.3318], ["H", "2a", 0.483, 0.6264, 0.8531], ["P", "2a", 0.0488, 0.8291, 0.1566], ["O", "2a", 0.0482, 0.7241, 0.7394], ["O", "2a", 0.4997, 0.5996, 0.4168], ["N", "2a", 0.1759, 0.0901, 0.1445], ["N", "2a", 0.3395, 0.9335, 0.4282], ["N", "2a", 0.4746, 0.9291, 0.1647]], "relaxed_in": "r²SCAN+rVV10", "before_relaxation": {"source": "a measured one from the Crystallography Open Database", "space_group": "P2_1", "cell": {"a": 6.191, "b": 10.431, "c": 8.407, "beta": 99.59}, "sites": [["C", "2a", 0.006, 0, 0.103], ["C", "2a", 0.138, 0.2073, 0.2142], ["C", "2a", 0.1408, 0.0468, 0.6226], ["C", "2a", 0.164, 0.8562, 0.3662], ["C", "2a", 0.32, 0.3075, 0.232], ["C", "2a", 0.323, 0.8303, 0.1111], ["C", "2a", 0.339, 0.0361, 0.5458], ["C", "2a", 0.3931, 0.0571, 0.1007], ["C", "2a", 0.4661, 0.4312, 0.6645], ["H", "2a", 0.0125, 0.0626, 0.5396], ["H", "2a", 0.0388, 0.8778, 0.421], ["H", "2a", 0.0472, 0.4988, 0.0143], ["H", "2a", 0.1166, 0.5302, 0.8444], ["H", "2a", 0.12, 0.9668, 0.6793], ["H", "2a", 0.159, 0.1179, 0.6998], ["H", "2a", 0.2162, 0.7703, 0.4052], ["H", "2a", 0.2807, 0.3797, 0.296], ["H", "2a", 0.3057, 0.8257, 0.992], ["H", "2a", 0.3391, 0.3381, 0.1249], ["H", "2a", 0.3559, 0.4984, 0.6287], ["H", "2a", 0.3816, 0.0518, 0.9821], ["H", "2a", 0.3904, 0.7487, 0.1547], ["H", "2a", 0.3971, 0.3471, 0.6344], ["H", "2a", 0.4573, 0.2691, 0.2862], ["H", "2a", 0.4975, 0.6243, 0.8611], ["P", "2a", 0.0641, 0.8427, 0.165], ["O", "2a", 0.0413, 0.731, 0.75], ["O", "2a", 0.4992, 0.6094, 0.4183], ["N", "2a", 0.1863, 0.098, 0.1361], ["N", "2a", 0.3418, 0.9488, 0.4231], ["N", "2a", 0.476, 0.937, 0.1682]]}}, "measured": ["Measured at 110 K: a = 6.191 Å, b = 10.431 Å, c = 8.407 Å and β = 99.59° (Organometallics, 2004; COD 4062588). The relaxed volume is 4.7% smaller. In the measured cell, the relaxed fractional coordinates put every atom but H within 0.19 Å of its measured place, and every H within 0.39 Å. A measured place of H is often rough, above all where it was found with X-rays, which hardly see H and put it too near the atom that it is bonded to. One P atom's 3 nearest C in the measured crystal lie at a mean of 1.73 Å, and in the relaxed one the same atoms lie at a mean of 1.86 Å. Either the calculation or the measurement may be at fault, since published coordinates are often much less sure than the cell."], "notes_on_the_results": {"notes": ["DFT reaches this structure both by itself and after a learned potential has taken the relaxation's first steps. No distortion of lower symmetry was looked for, except any that an order of spins or orbitals brings, so the crystal may be unstable against one.", "The strongest bonds, judged by their lengths, form separate C₉H₁₆PO₂N₃ groups, and the shortest contact between those is H–H at 2.22 Å. Between atoms other than H it is C–O at 3.23 Å.", "No moments survive from a start with parallel spins.", "The band gap is indirect, from Γ to the zone-boundary point k = (0.5, 0, 0). The least direct gap lies at a point near k = (0.03, 0.11, −0.34). Here k is in the reciprocal axes of the conventional cell."]}, "run_times": {"relaxation_and_ground_state": ["The learned potential PET-MAD, first guess at the structure, which DFT may not use (62 atoms): 67 s on 4 vCPUs (AMD EPYC).", "r²SCAN+rVV10 single point, 2 runs (62 atoms, 20 k-points, spin-polarised): 14 to 19 s each on 16 vCPUs (AMD EPYC).", "r²SCAN+rVV10 relaxation, 4 runs (62 atoms): from 18 s (12 k-points, 7 steps) to 30 s (72 k-points, 2 steps) on 16 vCPUs, summing to 96 s.", "r²SCAN+rVV10 single point with band energies, 3 runs (62 atoms, 20 k-points): from 21 s (bands at 20 k-points) to 41 s (bands at 76 k-points) on 16 vCPUs, summing to 84 s.", "Together these used 61 vCPU-minutes."]}}